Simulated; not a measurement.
{"formula": "Rb6BaBr8", "space_group": "Fm-3m", "property": "refractive index and optical absorption", "method": {"name": "r²SCAN+rVV10 by independent particles, moved to HSE06's gap, without excitons, local fields, phonons or spin–orbit coupling", "program": "dft", "known_error": "In our tests on 54 crystals with direct gaps over 1.2 eV, it missed the refractive index measured below the gap by 3% on average, while Abbe numbers were about a quarter too high, and absorption near the edge was often only half the measured."}, "notes": ["The onsets rest on HSE06's gap, which is too narrow in such halides, and leave out excitons, which lower a real edge and so take back part of that error. In our tests on five, that gap lay from 1.5 eV under the measured edge of absorption to 0.3 above it.", "The remaining notes are on the crystal's structure and ground state.", "The gap of a halide in r²SCAN+rVV10 is typically 25 to 35% too narrow, by our tests."], "caution": "Some of these results are doubtful; see the notes after them.", "structure": {"cell": {"a": 13.718}, "sites": [["Rb", "24d", 0, 0.25, 0.25], ["Ba", "4a", 0, 0, 0], ["Br", "8c", 0.25, 0.25, 0.25], ["Br", "24e", 0.233, 0, 0]], "relaxed_in": "r²SCAN+rVV10", "starting_structure": "a calculated one from the Alexandria database"}, "values": {"refractive_index_at_long_wavelengths": 1.59, "electronic_permittivity": 2.54, "refractive_index_at_589_nm": 1.62, "abbe_number": 37, "onset_of_direct_absorption_at_1_per_μm_eV": 5.67, "onset_above_band_gap_eV": 0.01, "onset_of_direct_absorption_at_10_per_μm_eV": 6.45, "direct_absorption_at_589_nm_per_μm": 0, "efficiency_of_an_ideal_solar_cell_0.5_μm_thick_by_direct_absorption_percent": 0.0}, "ground_state": {"method": "r²SCAN+rVV10", "program": "dft", "energy_above_hull_meV_per_atom": 37, "magnetic_order": "none"}, "notes_on_the_results": {"notes": ["Every transition is moved up by 0.65 eV, which makes the least direct gap 5.66 eV, as in HSE06. That is also its band gap.", "The transition across r²SCAN+rVV10's least direct gap, at Γ, is allowed: its Kane energy 2|p|²/m is 6.72 eV, as a mean over polarisations. That is summed over the 3 transitions within about 0.03 eV of the lowest.", "Up to 13 eV, the mean ε₂, smoothed by 0.1 eV, has peaks of 2.5 at 7.1 eV, 4.0 at 8.3 eV, 2.7 at 9.4 eV and 3.2 at 10.6 eV.", "Spin–orbit coupling, which is left out, narrows the least direct gap by 0.17 eV, and may move the onsets by as much."]}, "run_times": {"this_property": ["HSE06 single point with band energies (15 atoms, 2×2×2 k-mesh, bands at 1 k-point): 12 s on 16 vCPUs (AMD EPYC).", "r²SCAN+rVV10 single point with independent-particle optics (15 atoms, 3×3×3 k-mesh, 172 bands, k·p interpolation between the k-points): 53 s on 4 vCPUs (AMD EPYC).", "r²SCAN+rVV10 single point with independent-particle optics (15 atoms, 3×3×3 k-mesh, 1 k-point for the optics, 61 empty bands): 39 s on 4 vCPUs (AMD EPYC).", "Together these used 9.3 vCPU-minutes."]}}